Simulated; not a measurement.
{"formula": "CeO2", "space_group": "Fm-3m", "property": "the electronic and static permittivities, Born charges and optical vibrations at Γ", "method": {"name": "the dielectric response, starting from the crystal as relaxed in revPBE", "program": "our DFT code", "run_in": "revPBE", "as_run": ["Our DFT code calculated the response to a field and the vibrations at Γ by perturbation theory in revPBE, for the relaxed crystal."], "by_quantity": ["birefringence: revPBE, of the electrons alone, at long wavelengths; in size", "refractive index: revPBE, of the electrons alone, at long wavelengths"], "in_general": "Perturbation theory gives the electronic permittivity and, except in most magnets, the Born charges. Where it can't take the ground state's functional, another stands in. Harmonic vibrations give the ions' part. Against measurements, r²SCAN's electronic permittivity was typically 5% off (HSE06's 2%), at worst 31% high or 66% low, and the top frequency 3%. Across 120 crystals, r²SCAN's static permittivity was typically 4% off below 20, and 21% above. Our DFT code gives the electrons' response and force constants. A repeat uses VASP. Our own scripts take slopes where runs give only forces or Berry phases, impose symmetry and sum rules, find the modes, and apply Gonze and Lee's formulas."}, "notes": ["Our DFT code calculated the response to a field and the vibrations at Γ by perturbation theory in revPBE, for the relaxed crystal."], "structure": {"cell": {"a": 5.494}, "sites": [["Ce", "4a", 0, 0, 0], ["O", "8c", 0.25, 0.25, 0.25]], "relaxed_in": "revPBE", "starting_structure": "a measured one from the Crystallography Open Database"}, "values": {"electronic_permittivity": 7.94, "static_permittivity": 34.1, "refractive_index": 2.817, "birefringence": 0, "lowest_optical_vibration_at_Γ_in_cm⁻¹": 240, "highest_vibration_at_Γ_without_the_longitudinal_shift_in_cm⁻¹": 408, "highest_vibration_at_Γ_with_the_longitudinal_shift_in_cm⁻¹": 498}, "notes_on_the_results": {"notes": ["Electronic permittivity ε∞, with the ions held: 7.94. Well below the gap and above the vibrations, the mean gives a refractive index of 2.817.", "Born charges in e, as means over directions: Ce +5.76, O −2.88.", "Static permittivity, with the ions free and the cell held: 34.1. The ions' part comes from the vibration at 240 cm⁻¹, whose kinetic energy is 81% O and 19% Ce.", "Optical vibrations at Γ, without the longitudinal shift, in cm⁻¹: 240* (×3), 408 (×3). Those marked * are infrared-active. The lowest one's kinetic energy is 81% O and 19% Ce, and the highest one's 100% O. With the field that a long polar wave brings, the highest frequency in any direction is 498 cm⁻¹, and that vibration's kinetic energy is 81% O and 19% Ce."]}, "run_times": {"this_calculation": ["Our DFT code, revPBE DFPT Γ-point phonons, permittivity and Born charges with their ground state (3 atoms, 7×7×7 k-mesh, 8×8×8 k-mesh for the field's response in a reduced basis): 13 s on 4 vCPUs (Intel Xeon)."]}}